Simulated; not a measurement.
{"material": "amorphous Al₄₉Y₂₉Hf₂₂ oxide", "family": "amorphous high-κ oxides", "design": {"base": "Al", "second": "Y", "second_percent": 29, "third": "Hf", "third_percent": 22, "fourth": null, "fourth_percent": 0, "nitrogen": 0}, "nominal_atomic_percent": {"Al": 18.77, "Hf": 8.43, "O": 61.69, "Y": 11.11}, "method": "One cell of this glass, which learned potentials quenched from the melt and DFT then relaxed. One cell's values scatter about the glass's. Springs kept the hot anions from pairing. So fast a quench leaves more disorder than a real glass has, and the composition may really crystallise or unmix. VASP then calculated the cells in r²SCAN+rVV10 at one k-point, without spin. A cell counts as relaxed if no force is over 0.15 eV/Å. A learned potential proposes how the ions follow a strain or a field, and directions in which it slides are pinned. That can leave one cell's modulus a fifth too high. The moduli are Voigt's averages, an upper bound. Neighbours are counted within 1.32 times the cation's usual distance to its three nearest anions, and their means are over the cations. The mean bond length averages each kind of bond's median. The formation energy is from the elements' crystals and molecules, whose runs had their own cutoff and k-meshes, with no correction. The electrons' responses are plain r²SCAN's. The spectrum is of independent electrons on a finer mesh, with the empty bands raised by HSE06's shift. Tauc's line is fitted where α is 30,000 to 200,000 per cm, and no gap is given where it ends well below the cells' lowest transitions. The index is at 633 nm, from ε∞ in a finite field, with that spectrum's dispersion.", "check_against_measurements": {"summary": "Against measurements on dense films and bulk glasses of oxides and oxynitrides, this method's mean error, and its root-mean-square error in a change, were: density 1% low and 5% (45 cases); Young's modulus 18% low and 21% (29 cases); index 1% high and 3% (34 cases); dielectric constant κ 3% low and 37% (76 cases); Tauc gap 13% low and 23% (31 cases, and 1 with no value). Over amorphous materials of all sorts, they were 1% high and 2% for 50 bond lengths, and 1% high and 13% for 53 coordination numbers. No formation energy or thermal conductivity was compared.", "properties": {"density": {"bar": "met", "least_change_taken_as_resolved": "12%"}, "Young's modulus": {"bar": "missed, with an error in a change of 21% (23% among films), against a bar of 11% and 64% for predicting no change", "least_change_taken_as_resolved": "26%"}, "refractive index": {"bar": "missed, with an error in a change of 4.1% among films, against a bar of 3.5% and 19% for predicting no change", "least_change_taken_as_resolved": "7%"}, "dielectric constant κ": {"bar": "missed, with an error in a change of 37% (45% among films), against a bar of 15% and 90% for predicting no change", "least_change_taken_as_resolved": "57%"}, "Tauc gap": {"bar": "missed, with an error in a change of 23%, against a bar of 9% and 39% for predicting no change", "least_change_taken_as_resolved": "26%"}, "mean bond length": {"bar": "missed, with an error in a change of 2.7% among films, against a bar of 2% and 22% for predicting no change", "least_change_taken_as_resolved": "4%"}, "mean coordination number": {"bar": "missed, with an error in a change of 13% (15% among films), against a bar of 10% and 69% for predicting no change", "least_change_taken_as_resolved": "17%"}}}, "atoms_in_the_cell": {"Al": 19, "Hf": 8, "O": 61, "Y": 11}, "density_g_per_cm3": 5.421, "youngs_modulus_gpa": 138.952, "mean_coordination": 5.632, "mean_bond_length_angstrom": 2.068, "formation_energy_ev_per_atom": -3.525, "static_dielectric_constant": 13.516, "refractive_index": 1.878, "tauc_gap_ev": 5.826, "bulk_modulus_gpa": 101.184, "shear_modulus_gpa": 54.657, "electronic_dielectric_constant": 3.446, "hse06_gap_between_levels_at_gamma_ev": 5.068, "failures": [], "structure_from_the_learned_potential": {"cubic_cell_side_angstrom": 10.624, "positions_angstrom": {"Al": [[8.343, 2.405, 7.4], [3.799, 3.383, 9.062], [3.225, 0.705, 10.304], [7.803, 7.97, 0.373], [0.197, 1.486, 2.576], [5.313, 0.823, 8.155], [8.271, 5.009, 0.532], [10.35, 5.82, 9.654], [2.873, 0.732, 2.784], [5.719, 1.855, 3.934], [0.438, 6.383, 6.519], [0.877, 3.245, 5.753], [4.335, 4.957, 0.883], [2.841, 3.51, 3.339], [8.846, 2.025, 0.188], [8.425, 5.448, 7.837], [7.706, 10.322, 2.686], [7.348, 0.052, 5.991], [2.548, 6.207, 9.249]], "Hf": [[4.746, 9.364, 5.164], [2.703, 6.495, 2.395], [8.388, 8.12, 5.507], [6.355, 7.039, 2.884], [0.812, 3.884, 1.063], [6.546, 4.713, 5.628], [0.571, 2.228, 8.754], [8.663, 2.688, 3.91]], "O": [[6.185, 0.58, 2.684], [9.084, 0.926, 2.658], [8.868, 9.747, 6.836], [2.462, 9.81, 9.935], [10.593, 1.965, 0.558], [8.456, 5.711, 9.561], [2.717, 7.008, 4.278], [0.171, 0.255, 8.535], [7.46, 6.372, 1.207], [1.91, 6.846, 7.325], [5.64, 5.881, 4.318], [0.635, 7.414, 2.492], [9.982, 3.431, 2.565], [9.997, 5.38, 0.902], [4.074, 7.967, 6.434], [0.528, 4.983, 5.491], [3.96, 2.03, 3.544], [6.889, 2.892, 3.084], [0.225, 1.986, 4.522], [6.699, 8.42, 9.672], [3.168, 10.345, 4.276], [0.439, 4.134, 9.645], [9.018, 2.016, 9.038], [10.338, 7.489, 5.33], [6.521, 8.983, 6.279], [5.731, 0.596, 5.257], [7.69, 6.638, 6.788], [3.854, 7.485, 9.246], [1.31, 9.593, 6.098], [3.772, 0.507, 1.316], [2.52, 2.212, 9.717], [1.029, 7.026, 9.834], [7.785, 3.361, 0.552], [7.248, 8.837, 1.802], [1.851, 2.362, 2.312], [2.644, 5.311, 0.351], [4.858, 3.643, 10.502], [7.624, 3.981, 7.389], [3.95, 4.588, 2.537], [1.139, 10.546, 2.539], [8.061, 9.827, 4.394], [7.765, 0.652, 0.274], [9.354, 8.641, 10.499], [1.48, 4.86, 2.775], [2.604, 3.645, 5.103], [8.459, 4.476, 4.746], [5.229, 8.517, 3.496], [4.648, 2.421, 7.89], [10.095, 5.918, 7.851], [8.302, 1.609, 5.716], [10.129, 2.821, 7.029], [5.317, 5.522, 7.02], [5.503, 3.106, 5.317], [2.812, 8.335, 1.606], [4.967, 0.48, 9.831], [3.035, 4.76, 8.334], [8.161, 7.06, 3.837], [4.133, 10.49, 7.219], [4.818, 6.628, 1.364], [7.034, 0.822, 7.731], [1.715, 2.047, 6.963]], "Y": [[5.757, 7.488, 7.82], [3.701, 1.83, 5.958], [4.523, 8.776, 0.382], [0.84, 8.767, 0.656], [10.088, 5.745, 3.563], [2.504, 8.998, 7.803], [5.995, 1.818, 0.921], [8.612, 10.202, 9.063], [1.441, 8.818, 4.09], [3.412, 5.759, 6.043], [10.53, 0.498, 6.258]]}}, "structure_relaxed_by_dft": {"cubic_cell_side_angstrom": 10.606, "positions_angstrom": {"Al": [[8.324, 2.39, 7.389], [3.796, 3.381, 9.037], [3.224, 0.713, 10.288], [7.786, 7.941, 0.378], [0.191, 1.491, 2.564], [5.314, 0.818, 8.136], [8.255, 4.993, 0.537], [10.329, 5.822, 9.645], [2.865, 0.74, 2.777], [5.706, 1.863, 3.923], [0.437, 6.374, 6.507], [0.868, 3.238, 5.75], [4.332, 4.951, 0.877], [2.83, 3.518, 3.335], [8.835, 2.006, 0.19], [8.406, 5.438, 7.829], [7.686, 10.301, 2.678], [7.337, 0.048, 5.976], [2.538, 6.2, 9.213]], "Hf": [[4.733, 9.352, 5.166], [2.698, 6.487, 2.379], [8.37, 8.099, 5.495], [6.324, 7.031, 2.883], [0.827, 3.875, 1.048], [6.538, 4.709, 5.634], [0.567, 2.223, 8.735], [8.652, 2.685, 3.901]], "O": [[6.173, 0.581, 2.684], [9.06, 0.922, 2.645], [8.855, 9.719, 6.824], [2.466, 9.8, 9.921], [10.582, 1.957, 0.558], [8.434, 5.705, 9.552], [2.707, 6.989, 4.271], [0.178, 0.236, 8.516], [7.436, 6.35, 1.214], [1.906, 6.829, 7.322], [5.61, 5.902, 4.349], [0.646, 7.393, 2.473], [9.965, 3.419, 2.556], [9.984, 5.367, 0.904], [4.064, 7.943, 6.423], [0.522, 4.971, 5.484], [3.954, 2.038, 3.525], [6.877, 2.893, 3.067], [0.218, 1.987, 4.509], [6.688, 8.413, 9.662], [3.163, 10.351, 4.278], [0.433, 4.131, 9.621], [9.014, 2.005, 9.024], [10.321, 7.475, 5.313], [6.51, 8.963, 6.259], [5.728, 0.6, 5.244], [7.672, 6.618, 6.767], [3.848, 7.473, 9.242], [1.321, 9.565, 6.079], [3.773, 0.5, 1.314], [2.515, 2.222, 9.714], [1.033, 7.019, 9.823], [7.778, 3.345, 0.544], [7.219, 8.814, 1.799], [1.849, 2.36, 2.306], [2.635, 5.299, 0.351], [4.855, 3.641, 10.476], [7.606, 3.968, 7.382], [3.943, 4.595, 2.533], [1.14, 10.534, 2.524], [8.052, 9.812, 4.384], [7.753, 0.632, 0.274], [9.341, 8.603, 10.491], [1.481, 4.843, 2.772], [2.593, 3.634, 5.097], [8.439, 4.474, 4.735], [5.211, 8.519, 3.48], [4.635, 2.407, 7.871], [10.069, 5.932, 7.843], [8.292, 1.603, 5.7], [10.108, 2.816, 7.015], [5.312, 5.502, 7.042], [5.489, 3.112, 5.298], [2.813, 8.349, 1.629], [4.965, 0.481, 9.812], [3.021, 4.748, 8.312], [8.138, 7.049, 3.821], [4.141, 10.454, 7.204], [4.806, 6.625, 1.357], [7.032, 0.824, 7.712], [1.712, 2.041, 6.956]], "Y": [[5.733, 7.477, 7.823], [3.688, 1.818, 5.938], [4.53, 8.79, 0.398], [0.851, 8.769, 0.651], [10.072, 5.74, 3.548], [2.489, 8.981, 7.798], [5.986, 1.813, 0.92], [8.597, 10.152, 9.05], [1.452, 8.796, 4.07], [3.419, 5.742, 6.028], [10.517, 0.481, 6.246]]}}, "run_times": ["melt and quench on the learned potential PET-MAD-S 1.6 (with VASP's single points, to correct its pressure), 6 runs (99 to 102 atoms): 3,064 to 4,604 s each on 4 vCPUs (Intel Xeon).", "r²SCAN+rVV10 relaxation in VASP, 6 runs (99 to 102 atoms): 276 to 887 s each on 16 vCPUs (AMD EPYC, Intel Xeon).", "r²SCAN response to a field in VASP, 4 runs (99 to 102 atoms): 790 to 992 s each on 16 vCPUs (AMD EPYC, Intel Xeon).", "r²SCAN+rVV10 force constants in VASP, 4 runs (99 to 102 atoms): 483 to 753 s each on 16 vCPUs (AMD EPYC, Intel Xeon).", "r²SCAN+rVV10 elastic constants in VASP, 6 runs (99 to 102 atoms): 701 to 1,122 s each on 16 vCPUs (AMD EPYC, Intel Xeon).", "HSE06 levels in VASP, 4 runs (99 to 102 atoms): 127 to 223 s each on 16 vCPUs (AMD EPYC, Intel Xeon).", "r²SCAN optical spectrum in VASP, 4 runs (99 to 102 atoms): 735 to 1,131 s each on 16 vCPUs (AMD EPYC)."]}